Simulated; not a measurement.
{"formula": "Ni2CoSi", "space_group": "P4/mmm", "property": "Bader charges", "method": {"name": "r²SCAN, with Bader's analysis of the density", "program": "our DFT code", "known_error": "In our tests on over 100 crystals, our DFT code's and VASP's mean charges of an element differed by 0.01 e in the median, and by about 0.3 e at most, in perchlorates, where our DFT code's match a calculation with all the electrons."}, "notes": ["A Bader charge is not an oxidation state: in a salt it's usually smaller, and in an alloy it also counts how the atoms share the space.", "Our own script averages the atoms' charges, and gives any maximum of the density on a bond between two like atoms of a non-metal or metalloid to those atoms.", "Electrons between the atoms, as in an electride, count as an atom's unless the density has a maximum there.", "The remaining notes are on the crystal's structure and ground state.", "r²SCAN puts the magnetic metals Cr, Fe and Co too low in energy beside many of their compounds, so one that has been made can seem unstable, most of all where that element is among its competing phases.", "r²SCAN can give a metal moments that are too large, or that the real one lacks, and can choose the wrong order."], "values": {"mean_charges_e": {"Ni": -0.18, "Co": -0.04, "Si": 0.41}, "mean_basin_volumes_Å3": {"Ni": 10.4, "Co": 10.3, "Si": 10.7}}, "structure": {"cell": {"a": 3.437, "c": 3.534}, "sites": [["Ni", "2e", 0, 0.5, 0.5], ["Co", "1a", 0, 0, 0], ["Si", "1c", 0.5, 0.5, 0]], "relaxed_in": "r²SCAN", "starting_structure": "a calculated one from the Alexandria database"}, "ground_state": {"method": "r²SCAN", "program": "our DFT code", "energy_above_hull_meV_per_atom": 69, "magnetic_order": "antiferromagnetic"}, "run_times": {"this_property": ["Our DFT code, r²SCAN single point with Bader charges (16 atoms, 1,350 k-points, spin-polarised): 63 s on 16 vCPUs (AMD EPYC)."]}}